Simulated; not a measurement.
{"formula": "K4LiCu3F12", "space_group": "Im-3m", "property": "a calculation that gave no result", "of": {"calculation": "a fit to the energies of spin orders", "settings": {"transition": "Néel"}}, "method": {"name": "a fit to the energies of spin orders, for the crystal as relaxed in r²SCAN", "program": "The DFT code for the ground state"}, "notes": ["The remaining notes are on the crystal's structure and ground state.", "r²SCAN can choose the wrong magnetic order, or give one to a crystal that really has none."], "caution": "The crystal's structure or ground state is in some doubt; see the notes after the results.", "structure": {"cell": {"a": 7.984}, "sites": [["K", "8c", 0.25, 0.25, 0.25], ["Li", "2a", 0, 0, 0], ["Cu", "6b", 0, 0.5, 0.5], ["F", "12d", 0.25, 0, 0.5], ["F", "12e", 0.2629, 0, 0]], "relaxed_in": "r²SCAN", "starting_structure": "a calculated one from the Alexandria database"}, "ground_state": {"method": "r²SCAN", "program": "dft", "energy_above_hull_meV_per_atom": 0, "magnetic_order": "antiferromagnetic", "kind_of_order_is_decided_in_this_method": false}, "notes_on_the_results": {"notes": ["Like atoms have unlike moments in this crystal, so its orders don't differ by their spins' directions alone.", "The remaining notes are on the crystal's structure and ground state.", "The magnetic order is undecided, since the states that were compared may fill their orbitals differently.", "In its magnetic order, a distortion strains the crystal by up to 1.8% and shifts atoms by up to 0.06 Å, which is averaged out in the structure that is given.", "Without a U, the gap in r²SCAN of a compound with moments on an open d shell can be several times too narrow."]}}